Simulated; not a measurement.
{"film": "amorphous In–Al–Zn oxide (In:Al:Zn = 3:1:2)", "defect": "an oxygen vacancy", "series": "Oxygen vacancies in amorphous In–Al–Zn oxide (In:Al:Zn = 3:1:2), from site to site", "method": "Plane-wave PAW DFT in our DFT code, at the one k-point (¼, ¼, ¼) and at the film's own fixed lattice. r²SCAN found the structures, with the middle of a smooth cutoff at 330 eV in the searches and then at 540 eV. HSE06, DD-PBE0 and HISS are single points at those structures, at 510 eV. DD-PBE0 has 1/ε∞ = 0.274 of exact exchange, by the film's calculated ε∞, and HISS is a double range-separated hybrid. An even number of electrons was relaxed without spin, and then tested for a lower magnetic state in r²SCAN, but in the hybrids only at saddles with a narrow gap. \"HSE06, relaxed\" is no single point, but has each structure converged again in HSE06. At each charge DFT relaxed starting structures about the site, and for a full shell that stayed there a learned potential proposed more. The lowest form at the site was taken, which needn't be the lowest in the cell. Where hops were searched, it then settled, step by step, into any lower minimum that it reaches with its electrons kept, either over less than 0.2 eV or, if that minimum is no hop away, by a way no higher than its lowest hop. Values are for the settled form unless they say otherwise. A vacancy lies at that O site of the perfect film which is left over when all O are matched to those by the least movement, so it can move while trapped electrons stay on some of the same metals. An ionised one often settles at another site, and its main level then includes that move. Annealing, which wasn't done, would let an ionised one find lower sites and the glass close up further about it, and so raise its levels. Where no other start held two electrons, some moved metals or an O by 1 to 3 Å to make room for them, and how fast such a form arises is unknown. A formation energy has the Fermi level at the conduction edge, counts O from ½O₂ and H from ½H₂ at rest, and has Kumagai and Oba's correction for a charge's images. A level (q/q′) is the Fermi level at which those charges tie. Levels are counted from the same method's conduction edge in the perfect cell, with its atoms at rest, so a negative one is in the gap and a positive one in the band. That edge is at Γ, from a 2×2×2 mesh. Electrons that spread over more than a quarter of the atoms are the band's, and give no value. Atoms' shares and charges, lengths and harmonic wavenumbers are r²SCAN's. A free energy adds the ideal gas and three modes for each atom that comes or goes, and no other change in the film's vibrations or edges. To see whether the glass itself had relaxed, each full shell's form was undone, with any missing O put back in the best of up to 25 holes. A form one hop away wasn't, and may include such a gain. It's the end of one of the lowest few hops, and others may end lower. A metal counts as bonded to O and to H within 2.65 and 2.45 Å for In, 2.35 and 2.2 Å for Al and 2.5 and 2.25 Å for Zn. A bond to O is broken or made if it passes that by 0.15 Å on both sides. Coordinates are in Å from the O, the vacant site, the H or the middle of two H.", "film's_making": "The film is modelled by 6 cubic and periodic cells of 154 atoms, with no surface and no hydrogen of their own. They're fully oxidised (In at +3, Al at +3, Zn at +2), so no cation dopes them, and they have no carriers. A learned potential cooled each from a melt, at 30 K/ps from 1,900 to 700 K, at no pressure. Its cations began mixed at random, and cells so small can't show whether they would separate. r²SCAN relaxed the cells to zero pressure, though a cube keeps a shear stress, mostly of 1 to 2 GPa, and aged them: it put a vacancy (neutral, and +2) or a proton at each O, or a hydride beside each metal atom, relaxed, undid that and relaxed again, and kept forms that were over 0.04 eV lower with no O–O or metal–metal bond. A wider search can still find lower ones. A sputtered or ALD film isn't made so, and its structure may differ.", "known_errors": "A random sample of defects was repeated, across some tens of amorphous oxides of In or Sn with various other cations. At the same structures, 34 r²SCAN levels differed in VASP by 0.03 eV, and 70 formation energies by 0.05 (root mean squares; 2 and 4% of the gap). From each method's conduction edge, 136 levels lay on average 0.53 eV higher in r²SCAN than in the RPA with G₀W₀'s edge, and 0.38 higher in HSE06 (20 and 14% of G₀W₀'s gap). DD-PBE0's and HISS's differed from the RPA's by 2 and 4% of it (root mean squares), though their gaps are 19 and 23% wider. None of those was a one-electron level, or that of a hydroxyl's own search. The following tests are of the same methods in amorphous In–Ga–Zn oxides, and not in this film. At 34 sites r²SCAN's search was repeated with twice the effort and another seed. Of their 60 forms, 49 kept their energy within 0.05 eV. Seven came out lower, by up to 0.4 eV (about 30% of r²SCAN's gap), and four higher, by up to 0.75. Forms in five compositions were relaxed again in cells eight times as large, in r²SCAN at the lower cutoff and with no new search. Some bare vacancies then gave their electrons to the band, and fell by 0.4 to 1.5 eV (30% of r²SCAN's gap or more), so the small cell can hold forms that a film wouldn't. They were all three neutral ones whose filled level lay within 0.3 eV of the conduction edge, three of 13 from there to 0.7, and seven of nine at +1 within 0.6, but none of 13 deeper forms. With electrons kept at the defect, 39 levels moved by 0.05 eV (root mean square; 4% of that gap), and 81 formation energies by 0.06, but 20 others, in which more than five atoms move over 0.5 Å, by 0.18 (15%). Where the ionised vacancy barely stays at its site, how far it settles depends on the search. ", "lab_check": "Nothing that this method gives for defects in this film has been checked against measurements. Against six measured amorphous oxides with Sn or Mg, HSE06's gaps were on average 31% too narrow, and HISS's and DD-PBE0's 12 and 15% off (root mean squares). What follows is of the same method in oxides of In, Ga and Zn alone. We found no measured thermodynamic level or formation energy of this defect in an amorphous film, so those and their trends with composition are unchecked. In crystalline ZnO, each method makes the vacancy deep, with no stable +1 charge, as is observed. Its filled level's depth there was 32% (1.0 eV) less than its absorption peak's energy in HSE06, which misses our bar of 0.8 eV, and 9 to 11% less in DD-PBE0 and HISS. With no bar set, 53 neutral vacancies' filled levels in amorphous InGaZnO₄ were compared with the mean optical depths of states in two sorts of transistor, which were put down to vacancies only by comparison with DFT. On average HSE06's were 17 and 31% too shallow, DD-PBE0's 36 and 13% too deep, and HISS's within 15%. HSE06's gap of amorphous InGaZnO₄ is 21% under measured ones, and DD-PBE0's and HISS's are 8 to 9% over.", "cell": {"atoms": "In33 Al11 Zn22 O88", "side_Å": 12.57, "film's_density_g/cm³": 5.88}, "site": "cell 3, site 69 (In3Zn), an O that was chosen at random, apart from its cell's others", "that_O_in_the_perfect_film": {"its_metals_(and_how_many_O_each_has)": "Zn at 2.06 Å (4 O), In at 2.10 Å (5 O), In at 2.16 Å (5 O), In at 2.39 Å (6 O)", "Bader_charge_e": -1.28, "electron's_potential_energy_over_the_mean_at_O_eV": -0.42, "atoms_within_3.5_Å_xyz": "O 0.00 0.00 0.00; Zn -0.43 -0.40 -1.97; In 2.07 -0.31 -0.17; In -1.44 1.58 0.29; In -0.36 -2.31 0.48; O 1.61 -2.37 -0.34; O -1.35 -2.07 -1.60; O -2.20 -1.52 1.33; O -2.99 0.67 -0.74; O -0.80 1.28 -2.79; O 2.10 1.30 -2.01; O 2.57 -0.87 1.82; O 1.15 -1.12 -2.87; O -0.66 3.18 -0.70; O -2.31 1.28 2.19"}, "cell's_gap_eV": {"r²SCAN": 1.38, "HSE06": 2.44, "DD-PBE0": 3.37, "HISS": 3.37, "HSE06, relaxed": 2.5}, "calculated_static_permittivity_in_the_correction": 13.8, "charges": [{"charge": "+2", "starting_structures": "28, of which 3 went to another place or bonding", "film's_change": {"furthest_move": "In by 2.06 Å", "move_over_0.5_Å": "2 In, 3 Zn, 4 O and 1 Al", "bonds_broken": "3 In–O, 1 Al–O and 4 Zn–O", "bonds_made": "4 In–O and 2 Zn–O"}, "atoms_within_3.5_Å_xyz": "Zn -0.35 -0.21 -2.02; O -1.06 -1.66 -1.12; In -0.29 -2.40 0.70; In -1.85 2.13 0.49; O -2.07 -1.42 1.56; O -2.87 0.72 -0.57; O -0.60 1.45 -2.80; O 1.13 -1.09 -2.93; O 1.54 -2.93 -0.35; O 2.67 -1.25 1.68; O 2.14 1.48 -2.26; O -0.69 3.32 -0.63; Zn 0.69 2.78 -1.92", "formation_energy_eV": {"r²SCAN": 3.94, "HSE06": 4.21, "DD-PBE0": 5.04, "HISS": 5.32, "HSE06, relaxed": 4.27}, "of_which_the_images'_correction_in_r²SCAN_eV": 0.36, "a_lower_form_one_hop_away": {"hop": "the vacancy moves", "barrier_in_r²SCAN_eV": 0.76, "formation_energy_eV": {"r²SCAN": 2.81, "HSE06": 2.91, "DD-PBE0": 3.74, "HISS": 3.96, "HSE06, relaxed": 2.95}}}, {"charge": "+1", "starting_structures": "4, of which 1 gave electrons to the conduction band", "trapped_electrons": {"of_the_highest_filled_level": "In with 4 O has 30% (and gains 0.49 e), In with 4 O has 7% (and gains 0.12 e), Zn with 3 O has 7% (and gains 0.09 e)", "closest_of_those_metals": "In–Zn at 3.18 Å, against 3.09 in the perfect film"}, "film's_change": {"furthest_move": "In by 0.41 Å"}, "trapped_electrons'_Kohn–Sham_level_eV": {"r²SCAN": -0.83, "HSE06": -1.35, "DD-PBE0": -2.18, "HISS": -1.91, "HSE06, relaxed": -1.29}, "formation_energy_eV": {"r²SCAN": 4.36, "HSE06": 4.36, "DD-PBE0": 4.8, "HISS": 5.08, "HSE06, relaxed": 4.38}, "of_which_the_images'_correction_in_r²SCAN_eV": 0.11}, {"charge": "0", "starting_structures": "32, of which 3 gave electrons to the conduction band", "trapped_electrons": {"of_the_highest_filled_level": "In with 4 O has 15% (and gains 0.57 e), In with 3 O has 15% (and gains 0.57 e)", "closest_of_those_metals": "In–In at 3.20 Å, against 4.02 in the perfect film"}, "film's_change": {"furthest_move": "In by 0.44 Å"}, "atoms_within_3.5_Å_xyz": "In 1.76 -0.08 0.02; In -1.10 1.36 0.26; Zn -0.48 -0.49 -2.15; O 1.45 -2.17 -0.34; In -0.41 -2.56 0.47; O -1.34 -2.06 -1.55; O -2.12 -1.55 1.32; O -2.88 0.67 -0.72; O -0.79 1.24 -2.83; O 2.44 -0.85 1.91; O 2.08 1.38 -2.11; O -0.69 3.13 -0.73; O -2.26 1.25 2.10; O 1.16 -1.11 -2.93", "trapped_electrons'_Kohn–Sham_level_eV": {"r²SCAN": -1.29, "HSE06": -1.96, "DD-PBE0": -2.81, "HISS": -2.57, "HSE06, relaxed": -1.94}, "formation_energy_eV": {"r²SCAN": 3.78, "HSE06": 3.54, "DD-PBE0": 3.59, "HISS": 3.94, "HSE06, relaxed": 3.55}, "a_lower_form_one_hop_away": {"hop": "the vacancy moves", "barrier_in_r²SCAN_eV": 1.52, "formation_energy_eV": {"r²SCAN": 3.61, "HSE06": 3.36, "DD-PBE0": 3.41, "HISS": 3.77, "HSE06, relaxed": 3.35}}}], "level_(+2/0)_from_the_conduction_edge_eV": {"r²SCAN": -0.08, "HSE06": -0.34, "DD-PBE0": -0.72, "HISS": -0.69, "HSE06, relaxed": -0.36}, "that_level_with_the_lower_forms_one_hop_away_eV": {"r²SCAN": 0.4, "HSE06": 0.22, "DD-PBE0": -0.16, "HISS": -0.09, "HSE06, relaxed": 0.2}, "stable_charge_at_the_conduction_edge,_before_any_hop": {"r²SCAN": "0", "HSE06": "0", "DD-PBE0": "0", "HISS": "0", "HSE06, relaxed": "0"}, "those_methods_agree_on_it": true, "levels_with_every_charge_at_the_chosen_site_eV": {"(+2/+1)": {"r²SCAN": 0.42, "HSE06": 0.15, "DD-PBE0": -0.24, "HISS": -0.24, "HSE06, relaxed": 0.11}, "(+1/0)": {"r²SCAN": -0.58, "HSE06": -0.82, "DD-PBE0": -1.21, "HISS": -1.15, "HSE06, relaxed": -0.83}}, "correlation_energy_U_there,_the_second_electron's_level_less_the_first's_eV": {"r²SCAN": -1.0, "HSE06": -0.97, "DD-PBE0": -0.97, "HISS": -0.91, "HSE06, relaxed": -0.94}, "notes": ["At charge +2, the film doesn't go back once the defect is undone, but in r²SCAN stays 0.50 eV over where it began.", "In r²SCAN, HSE06 and relaxed HSE06, the other charge is the stable one after that hop."], "note_on_the_runs": "A run of rough relaxations has up to four, with the time of all and the steps of the longest.", "run_times": ["rough r²SCAN relaxations of a search, in our DFT code, 29 runs (153 to 154 atoms): 82 to 1,265 s each on 4 vCPUs (AMD EPYC, Intel Xeon).", "relaxations with a learned potential, and not DFT, 2 runs (153 atoms): 6 to 7 s each on one shared H100.", "r²SCAN relaxation and single point, in our DFT code, 5 runs (153 to 154 atoms): 302 to 1,222 s each on 8 vCPUs (Intel Xeon).", "single points in HSE06, DD-PBE0, HISS, with the search for lower states, in our DFT code, 4 runs (153 to 154 atoms): 37 to 135 s each on one H100.", "HSE06 relaxation and single point, in our DFT code, 4 runs (153 to 154 atoms): 20 to 49 s each on one H100.", "the molecule O₂ in each method, in our DFT code (2 atoms): 195 s on 8 vCPUs (AMD EPYC).", "r²SCAN force constants by finite differences, in our DFT code (154 atoms): 302 s on 8 vCPUs (Intel Xeon).", "single points in r²SCAN, HSE06, DD-PBE0, HISS, with the search for lower states, in our DFT code (154 atoms): 174 s on one H100.", "single points in HSE06, with the search for lower states, in our DFT code (154 atoms): 46 s on one H100."]}